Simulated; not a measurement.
{"formula": "FeNb4Te4", "space_group": "Pbam", "property": "magnetic moments under pressure", "method": {"name": "r²SCAN+rVV10, from cells of slightly less and more volume with the shape and atoms relaxed, at 0 K", "program": "dft", "known_error": "In our tests of r²SCAN on three strongly magnetic metals, the net moment's fall with pressure was within 12% of the measured one in two of them, but three times too small in YFe₂, and in 29 crystals whose d ln m/d ln V was 1 or more, another meta-GGA found no magnetic order in half, and typically differed by a factor of two in the rest."}, "notes": ["Its molecules, chains or layers are only weakly bound to one another, so the modulus, and any slope per GPa, is rough.", "The values leave out spin–orbit coupling.", "The remaining notes are on the crystal's structure and ground state.", "r²SCAN+rVV10 can give a metal moments that are too large, or that the real one lacks, and can choose the wrong order."], "caution": "The crystal's structure or ground state is in some doubt; see the notes after the results.", "structure": {"cell": {"a": 10.615, "b": 18.381, "c": 4.803}, "sites": [["Fe", "4e", 0, 0, 0.25], ["Nb", "4g", 0.1046, 0.1117, 0], ["Nb", "4g", 0.1953, 0.939, 0], ["Nb", "4h", 0.0646, 0.8784, 0.5], ["Nb", "4h", 0.2127, 0.036, 0.5], ["Te", "4g", 0.1054, 0.7932, 0], ["Te", "4g", 0.142, 0.5628, 0], ["Te", "4h", 0.1682, 0.3972, 0.5], ["Te", "4h", 0.1755, 0.1884, 0.5]], "relaxed_in": "r²SCAN+rVV10", "starting_structure": "a calculated one from the Materials Project"}, "values": {"log_moment_slope_with_log_volume": 0.29, "hydrostatic_bulk_modulus_GPa": 21.5}, "ground_state": {"method": "r²SCAN+rVV10", "program": "dft", "energy_above_hull_meV_per_atom": 0, "magnetic_order": "ferromagnetic", "kind_of_order_is_decided_in_this_method": false}, "notes_on_the_results": {"notes": ["With 2% less and more volume (steps of 0.02 in ln V), and the shape and atoms relaxed, in the same magnetic order, the pressure changes by +0.48 and −0.38 GPa, which is a bulk modulus of 21.5 GPa. Each 1% of volume changes a by 0.44%, b by 0.50% and c by 0.06%.", "The integral of the spin density's size, which is 0.28 μB per atom, changes by −0.63% when squeezed and by +0.51% when stretched, so d ln m/d ln V is 0.29. The net moment changes by −0.012 and +0.006 μB per formula unit.", "The remaining notes are on the crystal's structure and ground state.", "The magnetic order is undecided, since the lowest states are too close to rank with confidence."]}, "run_times": {"this_property": ["r²SCAN+rVV10 relaxation in a fixed cell, 6 runs (36 atoms, 96 k-points, spin-polarised): from 1.9 min (3 steps) to 11 min (5 steps) on 16 vCPUs, summing to 42 min."]}}